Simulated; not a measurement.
{"formula": "CdF2", "space_group": "Fm-3m", "property": "the elastic constants, and the bulk, shear and Young's moduli", "method": {"name": "small strains, starting from the crystal as relaxed in optB88-vdW", "program": "VASP 6.6.1", "run_in": "optB88-vdW", "as_run": ["VASP strained the relaxed crystal, in optB88-vdW."], "in_general": "The cell is strained slightly along each independent direction, its atoms are relaxed, and the elastic constants are read from the stresses, in the ground state's own method and magnetic order. The moduli are Hill's means for a dense polycrystal at 0 K. They say how a perfect crystal gives at first, and nothing of when it yields or breaks. Our DFT code, VASP or ABINIT gives the forces and stresses, and our own scripts fit the constants to them. Outside our DFT code they also relax the atoms, and they correct VASP's stress for its cutoff."}, "notes": ["VASP strained the relaxed crystal, in optB88-vdW."], "values": {"bulk_modulus_in_GPa": 103, "shear_modulus_in_GPa": 30, "Young's_modulus_in_GPa": 81}, "structure": {"cell": {"a": 5.433}, "sites": [["Cd", "4a", 0, 0, 0], ["F", "8c", 0.25, 0.25, 0.25]], "relaxed_in": "optB88-vdW", "starting_structure": "a measured one from the Crystallography Open Database"}, "notes_on_the_results": {"notes": ["Elastic constants in GPa (atoms relaxed under strains of about 1%): C₁₁ = 175, C₁₂ = 67.8, C₄₄ = 19.6.", "A polycrystal, by Hill's mean: bulk modulus 103 GPa, shear modulus 29.7 GPa, Young's modulus 81.3 GPa, Poisson's ratio 0.37."]}, "run_times": {"this_calculation": ["The learned potential PET-OMat, finite-difference Hessian to precondition DFT's relaxation, 2 runs (3 atoms): 10 s each on 4 vCPUs (AMD EPYC).", "VASP, optB88-vdW relaxation in a fixed cell for the elastic constants, 2 runs (3 atoms, 432 k-points, 2 steps): 37 to 42 s each on 16 vCPUs (AMD EPYC).", "Together these used 22 vCPU-minutes."]}}